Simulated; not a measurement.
{"formula": "YbAgGe", "space_group": "P-62m", "property": "the elastic constants, and the bulk, shear and Young's moduli", "method": {"name": "small strains, starting from the crystal as relaxed in BEEF-vdW", "program": "VASP 6.6.1", "run_in": "BEEF-vdW", "as_run": ["VASP strained the relaxed crystal, in BEEF-vdW."], "in_general": "The cell is strained slightly along each independent direction, its atoms are relaxed, and the elastic constants are read from the stresses, in the ground state's own method and magnetic order. The moduli are Hill's means for a dense polycrystal at 0 K. They say how a perfect crystal gives at first, and nothing of when it yields or breaks. Our DFT code, VASP or ABINIT gives the forces and stresses, and our own scripts fit the constants to them. Outside our DFT code they also relax the atoms, and they correct VASP's stress for its cutoff."}, "notes": ["VASP strained the relaxed crystal, in BEEF-vdW."], "values": {"bulk_modulus_in_GPa": 59, "shear_modulus_in_GPa": 27, "Young's_modulus_in_GPa": 70}, "structure": {"cell": {"a": 7.257, "c": 4.295}, "sites": [["Yb", "3f", 0.4204, 0, 0], ["Ag", "3g", 0.753, 0, 0.5], ["Ge", "1a", 0, 0, 0], ["Ge", "2d", "1/3", "2/3", 0.5]], "relaxed_in": "BEEF-vdW", "starting_structure": "a measured one from the Crystallography Open Database"}, "notes_on_the_results": {"notes": ["Elastic constants in GPa (atoms relaxed under strains of about 2%, x along a and y in the plane of a and b): C₁₁ = 86.8, C₁₂ = 36.0, C₁₃ = 52.4, C₃₃ = 78.9, C₄₄ = 44.1.", "A polycrystal, by Hill's mean: bulk modulus 59.2 GPa, shear modulus 27.0 GPa, Young's modulus 70.4 GPa, Poisson's ratio 0.30."]}, "run_times": {"this_calculation": ["The learned potential PET-OMat, finite-difference Hessian to precondition DFT's relaxation, 4 runs (9 atoms): 10 to 12 s each on 4 vCPUs (AMD EPYC), summing to 46 s.", "VASP, BEEF-vdW relaxation in a fixed cell for the elastic constants, 4 runs (9 atoms, 896 k-points): from 15 min (2 steps) to 2.5 h (4 steps) on 16 vCPUs (AMD EPYC), summing to 4.6 h.", "Together these used 73 vCPU-hours."]}}